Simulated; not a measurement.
{"formula": "YPt2ZnGa", "space_group": "I-4m2", "property": "relaxed structure and formation energy", "method": {"name": "r²SCAN", "program": "our DFT code", "known_error": "On alloys and other crystals with few anions or none in our tests, it missed measured formation enthalpies by 0.05 eV per atom and volumes by 1.5% on average. Its competing phases and elements may have used any of our builds. Put on one zero, their energies agreed within 0.13 meV per atom in nine of ten, but about one magnetic run in fifty ended in another state."}, "notes": ["A learned potential took the relaxation's first steps, and DFT finished it. No distortion of lower symmetry was looked for, except any that an order of spins or orbitals brings, so the crystal may be unstable against one.", "The values with spin–orbit coupling rest on a further run, with no atom moved. All the others leave it out. In our tests on six compounds, our DFT code and VASP differed by 0.01 eV per atom on average in the coupling's effect on the formation energy.", "The hull is built from a list of measured and predicted phases of these elements, in the same method. Most of those were relaxed by a learned potential and then loosely by DFT, which in a few left the potential's cell as it was.", "In our tests the cohesive energies of 22 transition metals missed by 0.4 eV per atom on average, and a compound carries its elements' errors in proportion.", "The states at the Fermi level are averaged over about 0.1 eV.", "The formation energy is relative to hcp Y (ferromagnetic in r²SCAN, unlike the real metal; the moments lower that metal by about 40 meV per Y atom), fcc Pt, hcp Zn and α-Ga.", "Our list of phases has no other structure of this formula, so none was compared."], "structure": {"cell": {"a": 3.888, "c": 12.091}, "sites": [["Y", "2a", 0, 0, 0], ["Pt", "4e", 0, 0, 0.3888], ["Zn", "2c", 0, 0.5, 0.25], ["Ga", "2d", 0, 0.5, 0.75]], "relaxed_in": "r²SCAN", "before_relaxation": {"source": "a calculated one from the Alexandria database", "space_group": "I-4m2", "cell": {"a": 3.9, "c": 12.308}, "sites": [["Y", "2a", 0, 0, 0], ["Pt", "4e", 0, 0, 0.39], ["Zn", "2c", 0, 0.5, 0.25], ["Ga", "2d", 0, 0.5, 0.75]]}}, "values": {"formation_energy_eV_per_atom": -0.952, "energy_above_hull_meV_per_atom": 41, "cohesive_energy_eV_per_atom": 4.91, "band_gap_eV": 0.0, "states_at_fermi_level_per_eV_per_atom": 0.44, "unenhanced_sommerfeld_coefficient_mJ_per_K2_per_mol_of_atoms": 1.03, "density_g_per_cm3": 11.16, "volume_Å3_per_atom": 18.27, "magnetic_order": "none", "formation_energy_with_spin_orbit_eV_per_atom": -0.93, "band_gap_with_spin_orbit_eV": 0.0, "states_at_fermi_level_with_spin_orbit_per_eV_per_atom": 0.44, "dimensions_of_bonding": 3, "is_polar": false, "nearest_neighbours_Å": {"Pt–Ga": 2.57, "Pt–Zn": 2.57, "Y–Pt": 3.06}, "neighbours": {"Y": "8 Pt at 3.06 Å [distorted cube]", "Pt": "2 Zn at 2.57 Å, 2 Ga at 2.57 Å, 1 Pt at 2.69 Å and 4 Y at 3.06 Å", "Zn": "4 Pt at 2.57 Å and 4 Ga at 2.75 Å", "Ga": "4 Pt at 2.57 Å and 4 Zn at 2.75 Å"}, "shortest_distances_of_other_pairs_Å": {"Y–Zn": 3.59, "Y–Ga": 3.59, "Y–Y": 3.89, "Zn–Zn": 3.89, "Ga–Ga": 3.89}, "lowest_mixture_of_other_formulas": [{"formula": "Y4Pt7Ga6", "space_group": "Im-3m", "share_of_atoms": 0.567, "formation_energy_eV_per_atom": -1.127, "structure_is_from": "our own calculations"}, {"formula": "YPt2Zn3", "space_group": "P6/mmm", "share_of_atoms": 0.267, "formation_energy_eV_per_atom": -0.805, "structure_is_from": "OQMD"}, {"formula": "Y2Pt4Zn3", "space_group": "Cmce", "share_of_atoms": 0.1, "formation_energy_eV_per_atom": -0.977, "structure_is_from": "OQMD"}, {"formula": "PtZn", "space_group": "P4/mmm", "share_of_atoms": 0.067, "formation_energy_eV_per_atom": -0.632, "structure_is_from": "the Materials Project"}], "energy_above_that_mixture_meV_per_atom": 41}, "notes_on_the_results": {"notes": ["No lower state came from starting with parallel spins."]}, "run_times": {"relaxation_and_ground_state": ["The learned potential PET-MAD, first guess at the structure, which DFT may not use (5 atoms): 13 s on 4 vCPUs (AMD EPYC).", "Our DFT code, r²SCAN single point, 5 runs (5 atoms): from 7 s (400 k-points, light settings) to 12 s (972 k-points) on 4 vCPUs (AMD EPYC), summing to 48 s.", "Our DFT code, r²SCAN relaxation, 2 runs (5 atoms, 5 steps): 15 s (400 k-points) and 22 s (972 k-points) on 4 vCPUs (AMD EPYC).", "Our DFT code, r²SCAN single point with band energies (5 atoms, 512 k-points, bands at 210 k-points): 19 s on 4 vCPUs (AMD EPYC).", "Our DFT code, r²SCAN single point with density of states (5 atoms, 243 k-points, 1,944-point k-mesh for the density of states): 14 s on 4 vCPUs (AMD EPYC).", "Our DFT code, r²SCAN+SOC single point with density of states (5 atoms, 243 k-points, 1,944-point k-mesh for the density of states): 14 s on 16 vCPUs (AMD EPYC).", "Together these used 12 vCPU-minutes."]}}